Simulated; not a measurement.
{"formula": "SrCa2BiN", "space_group": "P4/mmm", "property": "point defect", "of": {"defect": "O on N's site"}, "method": {"name": "r²SCAN+rVV10 supercell at one k-point, searched from several starting structures in PBEsol, corrected for its size, and set against HSE06's band edges", "program": "VASP 6.6.1, with our DFT code for the band edges and the permittivity, and pydefect 0.10.1 for the correction"}, "notes": ["Only the nearest neighbours are listed, so longer bonds may be left out.", "The remaining notes are on the crystal's structure and ground state.", "The ground state's two gaps alone don't show whether spin–orbit coupling has inverted the bands.", "Without spin–orbit coupling, the gap in r²SCAN+rVV10 of a compound of Pb, Bi or Po can be far wider than the real one, as it is in PbTe and Bi₂Te₃.", "With spin–orbit coupling a gap in r²SCAN+rVV10 is usually too narrow, unless the bands are inverted, so it needn't be nearer the real one than the gap without."], "caution": "Some of these results are doubtful; see the notes after them.", "values": {"host_band_gap_eV": 0.83, "stable_charges": [1, 0], "transition_levels": [{"charges": "+1/0", "above_valence_band_eV": 0.82, "below_conduction_band_eV": 0.01, "kind": "shallow donor"}], "formation_energy_with_fermi_level_at_valence_band_top_eV": {"+1": -0.67, "0": 0.16}, "formation_energy_with_fermi_level_in_mid_gap_eV": -0.25, "growth_for_these_energies": {"favours_the_defect": "most", "chemical_potentials_from_elements_at_0_K_eV": {"O": -6.32, "N": -2.62}, "in_equilibrium_with": ["the phases into which the crystal would decompose, in its place", "elemental Sr", "solid Ca₃BiN from the Materials Project", "solid Sr₃BiN from the Materials Project", "solid CaO from the Materials Project", "solid Sr₄Bi₂O from the Materials Project"]}}, "structure": {"cell": {"a": 4.905, "c": 5.155}, "sites": [["Sr", "1a", 0, 0, 0], ["Ca", "2e", 0, 0.5, 0.5], ["Bi", "1c", 0.5, 0.5, 0], ["N", "1b", 0, 0, 0.5]], "relaxed_in": "r²SCAN+rVV10", "starting_structure": "a calculated one from the Alexandria database"}, "ground_state": {"method": "r²SCAN+rVV10", "program": "our DFT code", "energy_above_hull_meV_per_atom": 20, "magnetic_order": "none"}, "notes_on_the_results": {"notes": ["Charges from +1 to −1 were calculated, in a supercell of 50 atoms whose images lie 11.1 Å apart. There, at one mean-value k-point, away from Γ, VASP relaxed ten defect structures with PBEsol, and then, with r²SCAN+rVV10, the best at each charge that the defect held. A relaxation stops, often at its first step in the second functional, once it is predicted to gain under 4 meV more in the first or 8 meV in the second, and that gain is counted. One that runs out of steps may have up to 50 meV left. The size correction (after Kumagai and Oba) uses a static permittivity of 24 to 31 by axis, from our DFT code's perturbation theory with r²SCAN. That functional gives this crystal a direct gap of only 0.51 eV, so the permittivity is a rough one, from a coarse k-mesh that avoids the points of high symmetry.", "Aligned by the mean electrostatic potential, HSE06's valence-band top lies 0.32 eV below r²SCAN+rVV10's, and its conduction-band bottom 0.06 eV above r²SCAN+rVV10's, whose gap is 0.45 eV with the supercell's settings. These values leave out spin–orbit coupling, which narrows the ground state's gap by 0.30 eV. Unless it is said below, a deep level stays put while those edges move, so its depth changes by that edge's shift.", "The level (+1/0) is shallow: no deeper state of its electron was found by a search that began in PBEsol, and a hydrogen-like model with a calculated band mass of 0.23 free-electron masses binds it by under 0.01 eV.", "At a charge of +1, it has 4 Ca at 2.49 to 2.54 Å and 2 Sr at 2.60 Å, where N had 4 Ca at 2.45 Å and 2 Sr at 2.58 Å.", "These energies put the crystal 20 meV per atom above its competing phases of other formulas, which is within the functional's error, so it is taken as level with them, which narrows the chemical potentials' range or fixes them.", "At a charge of −1 the extra electrons spread widely from each of the search's usual starting structures that settled in PBEsol, whose conduction band lies too low. So four distorted starting structures were relaxed again at a k-point where that band lies 0.53 eV higher. None gave a settled structure with those electrons localised in the gap. A DX centre isn't ruled out.", "N₂ and O₂ are taken as no richer than at 1000 K and 1 bar, and all else is at 0 K. With the Fermi level less than 0.67 eV above the valence-band top its energy is below zero, so it would form until it had pushed the Fermi level back."], "on_the_method": {"known_error": "Twenty donors' levels were 0.15 eV from measured ones on average, but the seven deeper than 0.1 eV were 0.4 off and the worst 1.4; formation energies were 0.5 eV off for Schottky and Frenkel pairs, nearly all in halides, and a like calculation of neutral oxygen vacancies was 0.8 eV off."}}, "run_times": {"this_property": ["Our DFT code, r²SCAN single point, 2 runs (5 atoms): 6 s (5×5×5 k-mesh) and 8 s (320 k-points) on 4 vCPUs (AMD EPYC).", "Our DFT code, r²SCAN single point with band energies, 2 runs (5 atoms, 192 k-points): 6 s (bands at 3 k-points) and 10 s (bands at 113 k-points) on 4 vCPUs (AMD EPYC).", "Our DFT code, HSE06 single point (5 atoms, 128 k-points): 16 s on 16 vCPUs (Intel Xeon).", "Our DFT code, r²SCAN single point with band energies (5 atoms, 216 k-points, bands at 4 k-points): 5 s on 4 vCPUs (Intel Xeon).", "Our DFT code, r²SCAN DFPT permittivity and Born charges with their ground state (5 atoms, 5×5×5 k-mesh): 3.0 min on 4 vCPUs (Intel Xeon).", "Our DFT code, r²SCAN DFPT Γ-point phonons with their ground state (5 atoms, 5×5×5 k-mesh): 9.0 min on 4 vCPUs (Intel Xeon).", "pydefect, finite-size charge corrections, 9 runs: 2 to 3 s each on 4 vCPUs (AMD EPYC), summing to 24 s.", "Its runs, timed or not, include those on the perfect crystal, and any on an element, but not those behind its hull of competing phases."]}}